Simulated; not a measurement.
{"formula": "SrCa4P8", "space_group": "C2/m", "property": "Bader charges", "method": {"name": "r²SCAN, with Bader's analysis of the density", "program": "our DFT code", "known_error": "In our tests on over 100 crystals, our DFT code's and VASP's mean charges of an element differed by 0.01 e in the median, and by about 0.3 e at most, in perchlorates, where our DFT code's match a calculation with all the electrons."}, "notes": ["Sites are numbered by element in the order of the structure's list, and are given only where an element's atoms differ by 0.05 e or more.", "A Bader charge is not an oxidation state: in a salt it's usually smaller, and in an alloy it also counts how the atoms share the space.", "Our own script averages the atoms' charges, and gives any maximum of the density on a bond between two like atoms of a non-metal or metalloid to those atoms.", "The remaining notes are on the crystal's structure and ground state.", "The gap in r²SCAN is typically 20 to 30% too narrow, by our tests."], "structure": {"cell": {"a": 6.993, "b": 11.929, "c": 7.545, "beta": 107.18}, "sites": [["Sr", "2a", 0, 0, 0], ["Ca", "4g", 0, 0.3262, 0], ["Ca", "4h", 0, 0.1645, 0.5], ["P", "4i", 0.2805, 0, 0.7425], ["P", "4i", 0.4486, 0, 0.3386], ["P", "8j", 0.2221, 0.3453, 0.7332]], "relaxed_in": "r²SCAN", "starting_structure": "a calculated one, made by putting other elements into a structure from the Materials Project or the Crystallography Open Database and relaxing it with the learned potential PET-OMat"}, "values": {"mean_charges_e": {"Sr": 1.43, "Ca": 1.46, "P": -0.91}, "charges_of_unlike_sites_e": {"P1": -1.17, "P2": -0.06, "P3": -1.2}, "mean_basin_volumes_Å3": {"Sr": 18.6, "Ca": 14.2, "P": 28.2}}, "ground_state": {"method": "r²SCAN", "program": "our DFT code", "energy_above_hull_meV_per_atom": 7, "magnetic_order": "none"}, "run_times": {"this_property": ["Our DFT code, r²SCAN single point with Bader charges (13 atoms, 160 k-points): 10 s on 16 vCPUs (AMD EPYC)."]}}